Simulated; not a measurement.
{"formula": "NdRhSi3", "space_group": "I4mm", "property": "electron–phonon coupling and superconductivity", "method": {"name": "Harmonic phonons and their coupling to the electrons by linear response in r²SCAN, without spin–orbit coupling, and then the isotropic Eliashberg equations, with an assumed μ* of 0.13, the conventional value (arXiv:cond-mat/9604124), which we take at the phonons' root mean square energy", "program": "our DFT code", "known_error": "In our tests on 39 superconductors it gave 0.3 to 5.5 times the measured transition temperature, and typically 1.3 times, on 20 its λ was typically 1.5 times the value inferred from experiment, and a few metals that hardly superconduct, or don't, got transitions of up to 12 K, but no crystal in those tests has 4f moments."}, "notes": ["The mesh of phonons stands for a supercell 12 Å wide. The electrons' smearing of 0.4 eV, with which the phonons were calculated, can hide a weak charge-density wave. For the sums over the Fermi surface, the phonons and their coupling were interpolated onto a much denser mesh.", "The 4f moments of Nd, which would break the pairs and could remove any transition, are left out.", "Our own script gets the gap at 0 K, which is Δ and not 2Δ, from the isotropic transition by Mitrović's fit, the coherence length from that gap, and the penetration depth from λ and the plasma energy, as means over directions for a crystal without defects.", "The remaining notes are on the crystal's structure and ground state.", "Nd is calculated as trivalent, with its 4f electrons held in the core, so their moment and levels are left out. Its PAW file is pslibrary's, regenerated with an added f projector that was set by agreement with VASP."], "structure": {"cell": {"a": 4.226, "c": 9.814}, "sites": [["Nd", "2a", 0, 0, 0], ["Rh", "2a", 0, 0, 0.3448], ["Si", "2a", 0, 0, 0.5856], ["Si", "4b", 0, 0.5, 0.2366]], "relaxed_in": "r²SCAN", "starting_structure": "a calculated one from the Materials Project"}, "values": {"electron_phonon_coupling_lambda": 0.51, "lambda_by_the_element_that_moves": {"Nd": 0.11, "Rh": 0.11, "Si": 0.3}, "three_lowest_branches_share_of_lambda_percent": 21, "most_strongly_coupled_share_of_the_zone_that_gives_half_of_lambda_percent": 39, "superconducting_temperature_without_4f_moments_K": 1.7, "superconducting_temperature_at_other_mu_star_without_4f_moments_K": {"0.10": 2.8, "0.16": 0.89}, "superconducting_temperature_anisotropic_without_4f_moments_K": 1.9, "superconducting_temperature_by_mcmillans_formula_without_4f_moments_K": 2.0, "superconducting_temperature_by_allen_and_dynes_formula_without_4f_moments_K": 2.0, "superconducting_gap_without_4f_moments_meV": 0.26, "gap_spread_without_4f_moments_percent": 59, "london_penetration_depth_without_4f_moments_nm": 56, "coherence_length_without_4f_moments_nm": 340, "sommerfeld_coefficient_with_phonon_enhancement_mJ_per_K2_per_mol_of_formula_units": 5.7, "states_of_both_spins_at_fermi_level_per_eV_per_atom": 0.32, "plasma_energy_eV": 4.4, "root_mean_square_fermi_speed_1e6_m_per_s": 0.63, "coupling_weighted_logarithmic_mean_phonon_energy_meV": 20, "coupling_weighted_root_mean_square_phonon_energy_meV": 26, "lambda_times_mean_square_phonon_energy_meV2": 350, "phonon_energy_below_which_half_of_lambda_lies_meV": 17, "highest_phonon_energy_meV": 51}, "ground_state": {"method": "r²SCAN", "program": "our DFT code", "energy_above_hull_meV_per_atom": 0, "magnetic_order_without_4f_moments": "none"}, "notes_on_the_results": {"notes": ["The anisotropic transition temperature is from equations that let the gap vary over the Fermi surface, and follow the density of states away from the Fermi level. At a quarter of that temperature, the middle 90% of the states at the Fermi level have gaps of 0.21 to 0.38 meV, a spread of 59% of their mean.", "With an eighth of the points on the mesh for the Fermi surface, λ comes out 2% higher, and the transition 0.2 K higher. The full mesh's density of states is within 3% of the converged one. The phonons' own mesh wasn't refined. At q = (0.5, 0, 0.5) in the reciprocal axes of the cell that is given, where a distortion would double the primitive cell, the phonons are merely interpolated, so an instability there could be missed."]}, "run_times": {"this_property": ["Our DFT code, r²SCAN single point, 2 runs (5 atoms): 7 s (128 k-points) and 11 s (972 k-points) on 4 vCPUs (Intel Xeon).", "Our DFT code, r²SCAN relaxation (5 atoms, 512 k-points, 3 steps): 15 s on 4 vCPUs (Intel Xeon).", "Our DFT code, r²SCAN DFPT electron–phonon coupling with its ground state, Boltzmann resistivity and Eliashberg equations (5 atoms, 432 k-points, 16-point q-mesh, 8,192-point fine k- and q-mesh): 44 min on 16 vCPUs (Intel Xeon).", "Together these used 12 vCPU-hours."]}}